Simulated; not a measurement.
{"formula": "KLi2VS4", "space_group": "Ama2", "property": "relaxed structure and formation energy", "method": {"name": "r²SCAN+rVV10", "program": "dft"}, "notes": ["A learned potential took the relaxation's first steps, and DFT finished it. No distortion of lower symmetry was looked for, except any that an order of spins or orbitals brings, so the crystal may be unstable against one.", "The hull is built from a list of measured and predicted phases of these elements, in the same method. Most of those were relaxed by a learned potential and then loosely by DFT, which in a few left the potential's cell as it was.", "In our tests the cohesive energies of 22 transition metals missed by 0.4 eV per atom on average, and a compound carries its elements' errors in proportion.", "A label such as Li1 counts that element's sites, in the structure's order.", "The formation energy is relative to bcc K, bcc Li, bcc V and orthorhombic S₈.", "Our list of phases has no other structure of this formula, so none was compared.", "The gap in r²SCAN+rVV10 is typically 20 to 30% too narrow, by our tests."], "values": {"formation_energy_eV_per_atom": -1.291, "energy_above_hull_meV_per_atom": 19, "cohesive_energy_eV_per_atom": 3.97, "band_gap_eV": 1.67, "gap_is_direct": true, "least_direct_gap_eV": 1.67, "density_g_per_cm3": 2.01, "volume_Å3_per_atom": 23.96, "magnetic_order": "none", "dimensions_of_bonding": 3, "is_polar": true, "nearest_neighbours_Å": {"V–S": 2.12, "Li–S": 2.37, "K–S": 3.42}, "neighbours": {"K": "11 S at 3.42 to 3.92 Å and 1 V at 3.84 Å", "Li1 and Li2": "4 S at 2.37 to 2.41 Å [LiS₄, with angles of 93 to 138°]", "V": "4 S (1 at 2.12, 2 at 2.15 and 1 at 2.17 Å) [VS₄ tetrahedron]", "S1": "1 V at 2.12 Å, 1 Li at 2.41 Å and 4 K (1 at 3.42, 1 at 3.43 and 2 at 3.66 Å)", "S2": "1 V at 2.17 Å, 3 Li (1 at 2.37 and 2 at 2.40 Å) and 1 K at 3.83 Å", "S3": "1 V at 2.15 Å, 2 Li at 2.39 and 2.41 Å and 3 K (1 at 3.42, 1 at 3.86 and 1 at 3.92 Å)"}, "shortest_distances_of_other_pairs_Å": {"Li–V": 2.87, "Li–Li": 3.64, "K–Li": 3.97}, "lowest_mixture_of_other_formulas": [{"formula": "K2LiVS4", "space_group": "Cc", "share_of_atoms": 0.5, "formation_energy_eV_per_atom": -1.359, "structure_is_from": "the Materials Project"}, {"formula": "Li2S", "space_group": "Fm-3m", "share_of_atoms": 0.225, "formation_energy_eV_per_atom": -1.511, "structure_is_from": "the Materials Project"}, {"formula": "LiVS2", "space_group": "P-3m1", "share_of_atoms": 0.15, "formation_energy_eV_per_atom": -1.38, "structure_is_from": "the Materials Project"}, {"formula": "VS4", "space_group": "C2/c", "share_of_atoms": 0.125, "formation_energy_eV_per_atom": -0.661, "structure_is_from": "the Materials Project"}], "energy_above_that_mixture_meV_per_atom": 19}, "structure": {"cell": {"a": 7.279, "b": 18.375, "c": 5.731}, "sites": [["K", "4b", 0.25, 0.1875, 0], ["Li", "4a", 0, 0, 0.2988], ["Li", "4b", 0.25, 0.3908, 0.233], ["V", "4b", 0.25, 0.3793, 0.7329], ["S", "4b", 0.25, 0.2896, 0.5009], ["S", "4b", 0.25, 0.4796, 0.5341], ["S", "8c", 0.0099, 0.3776, 0.9513]], "relaxed_in": "r²SCAN+rVV10", "before_relaxation": {"source": "a guess, made by putting other elements into another crystal's structure, and relaxing or resizing it with learned potentials", "space_group": "Ama2", "cell": {"a": 7.614, "b": 18.578, "c": 5.817}, "sites": [["K", "4b", 0.25, 0.1869, 0], ["Li", "4a", 0, 0, 0.2806], ["Li", "4b", 0.25, 0.3916, 0.23], ["V", "4b", 0.25, 0.381, 0.7293], ["S", "4b", 0.25, 0.2919, 0.5006], ["S", "4b", 0.25, 0.4803, 0.5322], ["S", "8c", 0.0204, 0.3798, 0.9447]]}}, "notes_on_the_results": {"notes": ["Through its 4 S, Li1 shares edges with 2 V, and corners with 6 Li (Li–S–Li 99 to 125°). Through its 4 S, Li2 shares edges with 2 V, and corners with 4 Li (Li–S–Li 100 to 125°). Through its 4 S, V shares edges with 4 Li. That count leaves out K.", "The relaxed crystal is itself among the listed phases, one built by analogy with a form of KCu₂VS₄.", "No moments survive from a start with parallel spins.", "The band gap is direct, at the zone-boundary point k = (0, 1, 0). Here k is in the reciprocal axes of the conventional cell."], "on_the_method": {"known_error": "On compounds with a large volume per atom in our tests, it missed measured formation enthalpies by 0.06 eV per atom and volumes by 1.7% on average. Its competing phases and elements may have used any of our builds. Put on one zero, their energies agreed within 0.13 meV per atom in nine of ten, but about one magnetic run in fifty ended in another state."}}, "run_times": {"relaxation_and_ground_state": ["The learned potential PET-OMat, first guess at the structure, which DFT may not use (16 atoms): 12 s on 4 vCPUs (AMD EPYC).", "r²SCAN+rVV10 single point (16 atoms, 24 k-points, spin-polarised): 43 s on 4 vCPUs (Intel Xeon).", "r²SCAN+rVV10 single point (16 atoms, 120 k-points): 9 s on 16 vCPUs (Intel Xeon).", "r²SCAN+rVV10 relaxation (16 atoms, 24 k-points, 7 steps): 7 s on 16 vCPUs (AMD EPYC).", "r²SCAN+rVV10 single point with band energies (16 atoms, 24 k-points, bands at 49 k-points): 13 s on 16 vCPUs (Intel Xeon).", "r²SCAN+rVV10 single point with band energies (16 atoms, 24 k-points, bands at 4 k-points): 20 s on 4 vCPUs (Intel Xeon).", "Together these used 13 vCPU-minutes."]}}